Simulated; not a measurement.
{"formula": "CmPt2Sn", "space_group": "P6_3/mmc", "property": "relaxed structure and formation energy", "method": {"name": "r²SCAN", "program": "dft", "known_error": "On compounds of Pa to Cm in our tests, with or without rVV10, it missed over 50 measured formation enthalpies by 0.07 to 0.08 eV per atom and 147 volumes by 2.2% on average."}, "notes": ["DFT took every step of the relaxation. No distortion of lower symmetry was looked for, except any that an order of spins or orbitals brings, so the crystal may be unstable against one.", "The values with spin–orbit coupling rest on a further run, with no atom moved and the spins started along c. All the others leave it out. With Pa to Cm we haven't tested the coupling's effect on the formation energy against measurement, and it can differ much between functionals and between programs.", "The hull is built from a list of measured and predicted phases of these elements, in the same method. Most of those were relaxed by a learned potential and then loosely by DFT, which in a few left the potential's cell as it was.", "In our tests the cohesive energies of 22 transition metals missed by 0.4 eV per atom on average, and a compound carries its elements' errors in proportion.", "In our tests the cohesive energies of Th to Cm missed by up to 1 eV per atom.", "The density takes Cm's mass number as 247.", "The states at the Fermi level are averaged over about 0.1 eV.", "Nearly all the compounds of Cm from which the hull is built are copies of like elements' compounds, so a missing competing phase is likelier than usual.", "r²SCAN puts grey tin, the reference for Sn, about 0.1 eV per atom too far below white tin, the metal (against the real difference in Mehl et al., arXiv:2010.07168). So a metal's formation energy can be about 0.1 eV too high for each Sn atom, as our fit to measured intermetallics also finds, with a wide scatter. That changes its energy above the hull only where elemental Sn is a competing phase.", "Curium has no stable isotope, so this crystal is radioactive.", "r²SCAN can choose the wrong magnetic order in a metal."], "structure": {"cell": {"a": 4.565, "c": 9.246}, "sites": [["Cm", "2c", "1/3", "2/3", 0.25], ["Pt", "4f", "1/3", "2/3", 0.586], ["Sn", "2a", 0, 0, 0]], "relaxed_in": "r²SCAN", "before_relaxation": {"source": "a calculated one, made by putting other elements into a structure from the Materials Project or the Crystallography Open Database, with its cell estimated from like compounds, by learned potentials and a fit to DFT's volumes", "space_group": "P6_3/mmc", "cell": {"a": 4.489, "c": 9.586}, "sites": [["Cm", "2c", "1/3", "2/3", 0.25], ["Pt", "4f", "1/3", "2/3", 0.5885], ["Sn", "2a", 0, 0, 0]]}}, "values": {"formation_energy_eV_per_atom": -0.963, "energy_above_hull_meV_per_atom": 8, "cohesive_energy_eV_per_atom": 5.56, "band_gap_eV": 0.0, "states_at_fermi_level_per_eV_per_atom": 0.45, "unenhanced_sommerfeld_coefficient_mJ_per_K2_per_mol_of_atoms": 1.05, "density_g_per_cm3": 15.04, "volume_Å3_per_atom": 20.86, "magnetic_order": "antiferromagnetic", "kind_of_order_is_decided_in_this_method": true, "net_moment_μB_per_formula_unit": 0.0, "formation_energy_with_spin_orbit_eV_per_atom": -0.933, "band_gap_with_spin_orbit_eV": 0.0, "states_at_fermi_level_with_spin_orbit_per_eV_per_atom": 0.49, "dimensions_of_bonding": 3, "is_polar": false, "nearest_neighbours_Å": {"Pt–Sn": 2.75, "Cm–Pt": 3.04}, "neighbours": {"Cm": "8 Pt (6 at 3.04 and 2 at 3.11 Å) and 6 Sn at 3.51 Å", "Pt": "3 Sn at 2.75 Å, 4 Pt (1 at 3.03 and 3 at 3.08 Å) and 4 Cm (3 at 3.04 and 1 at 3.11 Å)", "Sn": "6 Pt at 2.75 Å and 6 Cm at 3.51 Å"}, "lowest_mixture_of_other_formulas": [{"formula": "CmPt2", "space_group": "Fd-3m", "share_of_atoms": 0.375, "formation_energy_eV_per_atom": -1.12}, {"formula": "CmPtSn", "space_group": "P-62m", "share_of_atoms": 0.375, "formation_energy_eV_per_atom": -1.064, "structure_is_by_analogy": true}, {"formula": "PtSn", "space_group": "P6_3/mmc", "share_of_atoms": 0.25, "formation_energy_eV_per_atom": -0.607, "structure_is_from": "the Materials Project"}], "energy_above_that_mixture_meV_per_atom": 8}, "notes_on_the_results": {"notes": ["The formation energy is relative to antiferromagnetic distorted double hcp Cm, fcc Pt and grey Sn.", "Another structure of this formula, one built by analogy with a form of GdPt₂Si, in space group Pnma, lies 17 meV per atom above the crystal.", "The relaxed crystal is itself among the listed phases, one built by analogy with a form of GdPt₂Sn."]}, "run_times": {"relaxation_and_ground_state": ["r²SCAN single point, 8 runs (8 atoms, spin-polarised): from 15 s (75 k-points) to 65 s (864 k-points) on 4 vCPUs (AMD EPYC), summing to 4.7 min.", "r²SCAN single point, 5 runs (16 atoms, spin-polarised): from 19 s (250 k-points, light settings) to 43 s (432 k-points) on 16 vCPUs (AMD EPYC), summing to 2.3 min.", "r²SCAN relaxation (8 atoms, 324 k-points, spin-polarised, 5 steps): 65 s on 16 vCPUs (Intel Xeon).", "r²SCAN single point with band energies (16 atoms, 432 k-points, bands at 137 k-points, spin-polarised): 1.8 min on 16 vCPUs (AMD EPYC).", "r²SCAN single point with density of states (16 atoms, 72 k-points, 576-point k-mesh for the density of states, spin-polarised): 46 s on 16 vCPUs (Intel Xeon).", "r²SCAN+SOC single point with density of states (16 atoms, 72 k-points, 576-point k-mesh for the density of states): 7.7 min on 16 vCPUs (AMD EPYC).", "Together these used 4.0 vCPU-hours."]}}